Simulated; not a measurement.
{"formula": "Ni2AuSe3", "space_group": "P-3m1", "property": "plasma frequency and Fermi velocity", "method": {"name": "r²SCAN", "program": "The DFT code and BoltzTraP2 26.3.1", "known_error": "In our tests on 28 metals, its plasma frequencies missed the measured ones by 13% in the median and were mostly too high, most of all in the magnets Fe and FeSn, at 1.7 and 2.6 times the measured."}, "notes": ["BoltzTraP2 interpolated the bands from 303 irreducible k-points. The sums over the Fermi surface are at 300 K, without spin–orbit coupling. The plasma frequency is Drude's, unscreened. All electrons are taken to have one mean free path λ, which isn't calculated. Correlations that make electrons heavier are left out."], "structure": {"cell": {"a": 7.025, "c": 5.034}, "sites": [["Ni", "1a", 0, 0, 0], ["Ni", "3e", 0.5, 0, 0], ["Au", "2d", "1/3", "2/3", 0.3402], ["Se", "6i", 0.1745, 0.8255, 0.7657]], "relaxed_in": "r²SCAN", "starting_structure": "a calculated one from the Alexandria database"}, "values": {"plasma_frequency_eV": 2.69, "rms_fermi_velocity_1e5_m_per_s": 4.58, "resistivity_times_mean_free_path_1e-16_ohm_m2": 34.8, "lowest_plasma_frequency_eV": 1.94, "highest_plasma_frequency_eV": 3.0, "resistivity_times_mean_free_path_along_best_axis_1e-16_ohm_m2": 29.0, "resistivity_times_mean_free_path_along_worst_axis_1e-16_ohm_m2": 57.7}, "ground_state": {"method": "r²SCAN", "program": "dft", "energy_above_hull_meV_per_atom": 59, "magnetic_order": "none"}, "notes_on_the_results": {"notes": ["The plasma frequency is 3.00 eV in the ab plane and 1.94 along c, with a root mean square of 2.69. On their own k-mesh, these sums have 0.24 states per eV and atom at the Fermi level.", "The resistivity times λ is 29.0 × 10⁻¹⁶ Ω m² in the ab plane and 57.7 along c, with a harmonic mean of 34.8."]}, "run_times": {"this_property": ["r²SCAN single point with band energies, 5 runs (12 atoms, 243 k-points): from 10 s (bands at 53 k-points) to 31 s (bands at 320 k-points) on 16 vCPUs (AMD EPYC), summing to 95 s.", "BoltzTraP2, band interpolation and Boltzmann transport, 3 runs (12 atoms, 5 bands): from 4 s (119 irreducible k-points) to 5 s (303 irreducible k-points) on 4 vCPUs (Intel Xeon), summing to 14 s.", "Together these used 26 vCPU-minutes."]}}